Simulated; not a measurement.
{"formula": "ScSe3", "space_group": "Cmcm", "property": "electric field gradients and quadrupole couplings", "method": {"name": "r²SCAN+rVV10", "program": "dft", "known_error": "In our tests on 74 crystals, 83 quadrupole couplings of various elements lay typically 10% from the measured ones, and within 25% four times in five, though small ones can be far off."}, "notes": ["The gradients are for atoms at rest. Vzz is the tensor's principal value of largest size. A coupling is the size of eQVzz/h, for the isotope's tabulated quadrupole moment Q (Stone, IAEA, INDC(NDS)-0833, 2021). A site's number counts its element's sites in the structure's order."], "caution": "Some of these results are doubtful; see the notes after them.", "structure": {"cell": {"a": 3.785, "b": 23.4, "c": 3.805}, "sites": [["Sc", "4c", 0, 0.1722, 0.25], ["Se", "4c", 0, 0.2931, 0.25], ["Se", "4c", 0, 0.5753, 0.25], ["Se", "4c", 0, 0.9247, 0.25]], "relaxed_in": "r²SCAN+rVV10", "starting_structure": "a calculated one from the Alexandria database"}, "values": {"sites": {"Sc": {"Vzz_1e21_V_per_m2": 0.17, "asymmetry": 0.11, "Vzz_axis": "along b (towards a neighbouring Se)", "isotope": "45Sc", "quadrupole_coupling_size_MHz": 0.922, "highest_NQR_line_MHz": 0.197}, "Se1": {"Vzz_1e21_V_per_m2": -4.4, "asymmetry": 0.09}, "Se2": {"Vzz_1e21_V_per_m2": -42.5, "asymmetry": 0.05}, "Se3": {"Vzz_1e21_V_per_m2": -42.6, "asymmetry": 0.03}}}, "ground_state": {"method": "r²SCAN+rVV10", "program": "dft", "energy_above_hull_meV_per_atom": 84, "magnetic_order": "none"}, "notes_on_the_results": {"notes": ["At Se1, Se2 and Se3, a coarser mesh of k-points may change the gradient by up to a quarter, or by 0.04 × 10²¹ V/m² where it is small."]}, "run_times": {"this_property": ["r²SCAN+rVV10 single point with electric field gradients, 2 runs (8 atoms): 12 s (1,512 k-points) and 20 s (2,700 k-points) on 16 vCPUs (AMD EPYC)."]}}